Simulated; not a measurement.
{"formula": "Lu2O3", "space_group": "Ia-3", "property": "relaxed structure and ground state", "method": {"name": "r²SCAN+D4", "program": "dft", "in_general": "The crystal is relaxed with density functional theory in a plane-wave PAW code, using r²SCAN+D4, with spin. That is r²SCAN, a meta-GGA functional, with the D4 correction for dispersion forces. DFT starts from a learned potential's guess (PET-MAD or PET-OMat) where that lies near the starting structure, and from the starting structure too where the guess goes far. A few collinear magnetic orders are tried wherever a moment survives, and the relaxation keeps the starting symmetry unless such an order lowers it. All this is at 0 K, for perfectly ordered crystals, without zero-point energy, spin–orbit coupling or a Hubbard U. D4 adds an attraction between pairs of atoms, whose strength goes by their elements, their numbers of neighbours and their estimated charges, and a term for triples. For many elements the pairs' strength can change abruptly with the number of neighbours, which put steps of up to 40 meV per atom in the energies of their measured crystals as we scaled the cells. Such steps turned up with Be, Na, Mg, K, Ca, Cr, Mn, Fe, Co, Ni, Rb, Sr, Tc, Ru, Pd, In, Sn, Cs, Ba, Eu, Re, Os, Tl and Pb, though seldom with some of them. Smaller ones, of up to about 7 meV per atom, also turned up with some of the other elements, most often Mo and W."}, "values": {"volume_Å3_per_atom": 13.81, "density_g_per_cm3": 9.57, "formation_energy_eV_per_atom": -3.912, "band_gap_eV": 4.11, "least_direct_gap_eV": 4.11, "magnetic_order": "none"}, "structure": {"cell": {"a": 10.338}, "sites": [["Lu", "8a", 0, 0, 0], ["Lu", "24d", 0.2831, 0, 0.25], ["O", "48e", 0.0974, 0.1418, 0.6298]], "relaxed_in": "r²SCAN+D4", "starting_structure": "a published one from the Crystallography Open Database, whose coordinates are uncertain", "before_relaxation": {"space_group": "Ia-3", "cell": {"a": 10.396}, "sites": [["Lu", "8a", 0, 0, 0], ["Lu", "24d", 0.28, 0, 0.25], ["O", "48e", 0.105, 0.135, 0.63]]}}, "measured": ["Measured at an unlisted temperature: a = 10.396 Å (Bommer, Zeitschrift für anorganische und allgemeine Chemie 241, 273, 1939; COD 1537844). Cells that old were often given in kX units, and so may be 0.2% too short. The relaxed volume is 1.7% smaller. Only the cell is compared, since that entry's coordinates are uncertain."], "notes_on_the_results": {"notes": ["Relaxed Lu₂O₃: space group Ia-3, 40 atoms in the primitive cell, 13.81 Å³ per atom, 9.57 g/cm³", "Neighbours: Lu1 has 6 O at 2.23 Å [LuO₆ octahedron, angles 80 to 100°]. Lu2 has 6 O (2 at 2.19, 2 at 2.21 and 2 at 2.28 Å). O has 4 Lu at 2.19 to 2.28 Å. The shortest Lu–Lu distance is 3.42 Å.", "Formation energy: −3.912 eV per atom, from hcp Lu (space group P6_3/mmc, ferromagnetic in r²SCAN+D4, unlike the real metal; the moments lower it by about 25 meV per atom) and O₂ molecules.", "Magnetism: no moments survive from a start with parallel spins.", "Band gap (r²SCAN+D4): 4.11 eV, direct, at Γ."]}, "run_times": {"this_calculation": ["The learned potential PET-MAD, first guess at the structure, which DFT may not use (40 atoms): 10 s on 4 vCPUs (Intel Xeon).", "r²SCAN+D4 single point (40 atoms, 3×3×3 k-mesh, spin-polarised): 38 s on 4 vCPUs (AMD EPYC).", "r²SCAN+D4 single point (40 atoms, 5×5×5 k-mesh): 9 s on 16 vCPUs (AMD EPYC).", "r²SCAN+D4 relaxation (40 atoms, 3×3×3 k-mesh, 4 steps): 8 s on 16 vCPUs (AMD EPYC).", "r²SCAN+D4 single point with band energies (40 atoms, 3×3×3 k-mesh, bands at 25 k-points): 23 s on 16 vCPUs (AMD EPYC).", "r²SCAN+D4 single point with band energies (40 atoms, 3×3×3 k-mesh, bands at 2 k-points): 16 s on 4 vCPUs (AMD EPYC).", "Together these used 15 vCPU-minutes."]}}